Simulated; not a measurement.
{"formula": "Zr2Sb", "space_group": "I4/mmm", "property": "Raman spectrum", "method": {"name": "harmonic modes at Γ, from force constants by perturbation theory in r²SCAN", "program": "The DFT code, with our own scripts for the modes and their symmetries", "known_error": "In our tests on 8 metals, half of 23 measured Raman lines were met within 2.1%, but three were 13 to 15% off."}, "notes": ["The lines' areas aren't calculated.", "The k-points can move a metal's low modes far: in our tests a denser mesh raised one by half in one metal, and made a large imaginary one real in another.", "The values leave out spin–orbit coupling."], "caution": "Some of these results are doubtful; see the notes after them.", "values": {"lines_allowed_by_symmetry": 4, "strongest_line_cm-1": null, "strongest_line_percent_of_area": null, "strongest_line_efficiency_1e-9_per_cm_per_sr": null, "total_efficiency_1e-9_per_cm_per_sr": null, "lines": [{"frequency_cm-1": 77, "symmetry": "Eg", "kinetic_energy_and_motion": "Zr 54%, Sb 46%"}, {"frequency_cm-1": 132, "symmetry": "A1g", "kinetic_energy_and_motion": "Zr 51%, Sb 49%"}, {"frequency_cm-1": 177, "symmetry": "Eg", "kinetic_energy_and_motion": "Sb 54%, Zr 46%; stretches Zr–Sb"}, {"frequency_cm-1": 178, "symmetry": "A1g", "kinetic_energy_and_motion": "Sb 51%, Zr 49%; stretches Zr–Sb"}], "optical_modes_by_where_symmetry_allows_them": {"Raman": "2A1g + 2Eg", "infrared": "2A2u + 3Eu", "neither Raman nor infrared": "B2u"}}, "structure": {"cell": {"a": 4.134, "c": 15.932}, "sites": [["Zr", "4c", 0, 0.5, 0], ["Zr", "4e", 0, 0, 0.177], ["Sb", "4e", 0, 0, 0.3615]], "relaxed_in": "r²SCAN", "starting_structure": "a calculated one from the Materials Project"}, "ground_state": {"method": "r²SCAN", "program": "dft", "energy_above_hull_meV_per_atom": 0, "magnetic_order": "none"}, "notes_on_the_results": {"notes": ["In r²SCAN the crystal has no gap, so any laser would be in resonance.", "A separate calculation of its harmonic spectrum, by frozen waves, found no imaginary mode at its own wavevectors."]}, "run_times": {"this_property": ["r²SCAN DFPT Γ-point phonons with their ground state (6 atoms, 800 k-points): 8.5 min on 16 vCPUs (Intel Xeon)."]}}